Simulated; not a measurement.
{"formula": "Pd2RuTe6", "space_group": "Pnnm", "property": "relaxed structure and formation energy", "method": {"name": "r²SCAN+rVV10", "program": "dft"}, "notes": ["A learned potential took the relaxation's first steps, and DFT finished it. No distortion of lower symmetry was looked for, except any that an order of spins or orbitals brings, so the crystal may be unstable against one.", "The values with spin–orbit coupling rest on a further run, with no atom moved. All the others leave it out.", "The hull is built from a list of measured and predicted phases of these elements, in the same method. Most of those were relaxed by a learned potential and then loosely by DFT, which in a few left the potential's cell as it was.", "In our tests the cohesive energies of 22 transition metals missed by 0.4 eV per atom on average, and a compound carries its elements' errors in proportion.", "The states at the Fermi level are averaged over about 0.1 eV.", "A label such as Te1 counts that element's sites, in the structure's order.", "The formation energy is relative to fcc Pd (ferromagnetic in r²SCAN+rVV10, unlike the real metal; the moments lower that metal by about 10 meV per Pd atom), hcp Ru and trigonal Te.", "Our list of phases has no other structure of this formula, so none was compared."], "values": {"formation_energy_eV_per_atom": -0.291, "energy_above_hull_meV_per_atom": 79, "cohesive_energy_eV_per_atom": 3.69, "band_gap_eV": 0.0, "states_at_fermi_level_per_eV_per_atom": 0.36, "unenhanced_sommerfeld_coefficient_mJ_per_K2_per_mol_of_atoms": 0.85, "density_g_per_cm3": 8.2, "volume_Å3_per_atom": 24.29, "magnetic_order": "none", "formation_energy_with_spin_orbit_eV_per_atom": -0.285, "band_gap_with_spin_orbit_eV": 0.0, "states_at_fermi_level_with_spin_orbit_per_eV_per_atom": 0.36, "dimensions_of_bonding": 3, "is_polar": false, "nearest_neighbours_Å": {"Ru–Te": 2.63, "Pd–Te": 2.66}, "neighbours": {"Pd": "6 Te (2 at 2.66, 2 at 2.70 and 2 at 2.81 Å) [PdTe₆ octahedron, angles 80 to 103°]", "Ru": "6 Te (4 at 2.63 and 2 at 2.65 Å) [RuTe₆ octahedron, angles 83 to 97°]", "Te1": "1 Ru at 2.65 Å, 2 Pd at 2.81 Å and 2 Te at 3.16 Å", "Te2": "1 Ru at 2.63 Å, 2 Pd at 2.66 and 2.70 Å and 1 Te at 3.16 Å"}, "lowest_mixture_of_other_formulas": [{"formula": "PdTe2", "space_group": "P-3m1", "share_of_atoms": 0.667, "formation_energy_eV_per_atom": -0.349, "structure_is_from": "the Materials Project"}, {"formula": "RuTe2", "space_group": "Pnnm", "share_of_atoms": 0.333, "formation_energy_eV_per_atom": -0.413, "structure_is_from": "the Materials Project"}], "energy_above_that_mixture_meV_per_atom": 79}, "structure": {"cell": {"a": 5.263, "b": 7.003, "c": 11.865}, "sites": [["Pd", "4e", 0, 0, 0.1742], ["Ru", "2c", 0, 0.5, 0], ["Te", "4g", 0.2696, 0.1807, 0], ["Te", "8h", 0.2281, 0.1822, 0.3477]], "relaxed_in": "r²SCAN+rVV10", "before_relaxation": {"source": "a calculated one from the Alexandria database", "space_group": "Pnnm", "cell": {"a": 5.303, "b": 7.083, "c": 11.986}, "sites": [["Pd", "4e", 0, 0, 0.1747], ["Ru", "2c", 0, 0.5, 0], ["Te", "4g", 0.2686, 0.1817, 0], ["Te", "8h", 0.2279, 0.1822, 0.3489]]}}, "notes_on_the_results": {"notes": ["Through its 6 Te, Pd shares edges with 1 Pd and 2 Ru, and corners with 4 Pd (Pd–Te–Pd 124°) and 2 Ru. Through its 6 Te, Ru shares edges with 4 Pd, and corners with 4 Pd.", "No lower state came from starting with parallel or opposed spins."], "on_the_method": {"known_error": "On compounds with a large volume per atom in our tests, it missed measured formation enthalpies by 0.06 eV per atom and volumes by 1.7% on average. Its competing phases and elements may have used any of our builds. Put on one zero, their energies agreed within 0.13 meV per atom in nine of ten, but about one magnetic run in fifty ended in another state."}}, "run_times": {"relaxation_and_ground_state": ["The learned potential PET-MAD, first guess at the structure, which DFT may not use (18 atoms): 14 s on 4 vCPUs (AMD EPYC).", "r²SCAN+rVV10 single point (18 atoms, 24 k-points, spin-polarised): 34 s on 4 vCPUs (Intel Xeon).", "r²SCAN+rVV10 single point, 12 runs: from 7 s (18 atoms, 80 k-points, light settings) to 97 s (36 atoms, 48 k-points, spin-polarised, light settings) on 16 vCPUs (Intel Xeon), summing to 8.2 min.", "r²SCAN+rVV10 relaxation (18 atoms, 108 k-points, 6 steps): 91 s on 16 vCPUs (Intel Xeon).", "r²SCAN+rVV10 single point with band energies (18 atoms, 96 k-points, bands at 127 k-points): 39 s on 16 vCPUs (Intel Xeon).", "r²SCAN+rVV10 single point with density of states (18 atoms, 64 k-points, 512-point k-mesh for the density of states): 26 s on 16 vCPUs (Intel Xeon).", "r²SCAN+rVV10+SOC single point with density of states (18 atoms, 64 k-points, 512-point k-mesh for the density of states): 1.8 min on 16 vCPUs (Intel Xeon).", "Together these used 3.4 vCPU-hours."]}}